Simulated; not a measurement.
{"formula": "MoSeS", "space_group": "P-6m2", "property": "effective masses", "method": {"name": "r²SCAN+rVV10 without spin–orbit coupling or phonons, as the bare bands' conductivity masses, averaged over each edge's carriers at 300 K", "program": "The DFT code and BoltzTraP2 26.3.1", "known_error": "In our tests against HSE06 with spin–orbit coupling, r²SCAN's mean masses were 8% off for the electrons of 12 semiconductors and 13% off for the holes of nine, which were mostly too light."}, "notes": ["A carrier's mass is the harmonic mean over directions.", "The distance to the next band is the least at one k-point, among the states within 0.1 eV of the edge.", "Values are capped at 50 mₑ. A heavier mass is only rough, and the interpolation's noise can make it far too light."], "caution": "The crystal's structure or ground state is in some doubt; see the notes after the results.", "values": {"electron_mass_mₑ": 0.64, "electron_masses_by_direction_mₑ": {"in the ab plane": 0.43, "along c": "over 50"}, "electron_density_of_states_mass_mₑ": 2.0, "effective_density_of_conduction_states_at_300_K_per_cm3": 6.9e+19, "conduction_bottom_at": "K", "distance_to_the_next_conduction_band_eV": 0.9, "hole_mass_mₑ": 0.84, "hole_masses_by_direction_mₑ": {"in the ab plane": 0.76, "along c": 1.0}, "hole_density_of_states_mass_mₑ": 0.83, "effective_density_of_valence_states_at_300_K_per_cm3": 1.9e+19, "valence_top_at": "Γ", "distance_to_the_next_valence_band_eV": 0.38}, "structure": {"cell": {"a": 3.237, "c": 12.767}, "sites": [["Mo", "1a", 0, 0, 0], ["Mo", "1d", "1/3", "2/3", 0.5], ["Se", "2g", 0, 0, 0.3683], ["S", "2h", "1/3", "2/3", 0.1203]], "relaxed_in": "r²SCAN+rVV10", "starting_structure": "a calculated one from the Materials Project"}, "ground_state": {"method": "r²SCAN+rVV10", "program": "dft", "energy_above_hull_meV_per_atom": 13, "magnetic_order": "none"}, "notes_on_the_results": {"notes": ["Electrons, whose edge lies at K: 0.43 mₑ in the ab plane and 29000 along c, with a harmonic mean of 0.64. Their density-of-states mass, with all bands and valleys, is 1.96 mₑ. At the edge's own wavevector, the next band lies 0.95 eV higher. Among the states within 0.1 eV of the edge, that vertical distance falls to about 0.90 eV.", "The remaining notes are on the crystal's structure and ground state.", "The crystal's relaxation moved far from the starting structure.", "The crystal's relaxation began in space group Amm2 with 6 atoms in the primitive cell, and ended within 0.03 Å of the higher symmetry of space group P-6m2.", "At its size, the gap in r²SCAN+rVV10 is typically 20 to 40% too narrow, by our tests, and can be under half the real one."]}, "run_times": {"this_property": ["r²SCAN+rVV10 single point with band energies, 3 runs (6 atoms, 200 k-points): from 10 s (bands at 108 k-points) to 16 s (bands at 88 k-points) on 4 vCPUs (AMD EPYC), summing to 37 s.", "r²SCAN+rVV10 single point with band energies, 4 runs (6 atoms, 200 k-points): from 8 s (bands at 320 k-points) to 10 s (bands at 240 k-points) on 16 vCPUs (AMD EPYC), summing to 36 s.", "BoltzTraP2, band interpolation and Boltzmann transport (6 atoms, 3 bands, 645 irreducible k-points): 30 s on 4 vCPUs (Intel Xeon).", "Together these used 14 vCPU-minutes."]}}